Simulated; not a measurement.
{"material": "amorphous Y₀.₉Al₀.₁O₁.₅ on GaAs", "family": "amorphous oxides melted in DFT on cubic channels", "design": {"channel": "GaAs", "host": "Y", "guest": "Al", "share": 0.1, "nitrogen": 0}, "what": "one periodic stack of amorphous Y₀.₉Al₀.₁O₁.₅ and GaAs(001), with two interfaces", "formula": "Al5Ga48Y45As40O87", "method": "A stack is periodic, with two abrupt interfaces on GaAs(001), and has no native oxide, interlayer, hydrogen or fixed charge. Both of the channel's faces end in Ga. The insulator has just enough extra anions to take the electrons of the faces' cut bonds. The insulator was first melted and quenched between the faces by the learned potential PET-MAD. It was melted again by Langevin dynamics in r²SCAN (420 eV, Γ point, steps of 3 fs, every mass set to 25 u), for 3.6 ps at 4500 K, and cooled over 8.1 ps. The channel was held as the potential had left it, and its outer three planes were freed below 1100 K. Then r²SCAN relaxed it for up to about eight steps at one k-point, with the channel's inner planes held, and lined up the two sides by the potentials at their atoms. The insulator's edges are medians over 6 cells of the glass alone, which PET-MAD quenched and r²SCAN relaxed. They are from PBE0 with 1/ε∞ of exact exchange, in one snapshot of PET-MAD's zero-point and 300 K vibrations. The channel's edges are HSE06's at r²SCAN's lattice, with the valence edge raised as spin–orbit coupling raises r²SCAN's. The code is our DFT code, but for the channel's lattice and spin–orbit shift and the glass's ε∞, which are VASP's.", "check_against_measurements": {"summary": "This method failed its check, on eight pairs whose measured values were already known, all by internal photoemission in one group. The insulator's conduction edge over the channel's valence edge was 0.46 eV off about its mean miss (root mean square), where 0.35 was asked. The same stacks gave about 0.6 without the DFT melt, and one value for every pair would give 0.22. The edge lay 0.4 eV too low on silicon, on average, with ZrO₂'s 0.9 eV too low, and 0.4 eV too high on Ge and GaAs. Barriers for holes weren't scored. The channel's gap, which the barrier for electrons subtracts, is unchecked, as are the density, the permittivity and the bonds.", "properties": {}}, "caveats": ["The channel's faces keep much of the shape that the potential gave them. In trials, about three quarters of silicon's bonds to the insulator outlasted the DFT melt, and a third of Ge's and GaAs's. A silica-rich glass may melt only in part, as half or more of a silica layer's bonds outlasted it too.", "A stack has a gap if r²SCAN gives it over 0.3 eV at its one k-point. The others are averaged in, and the mean is unsound if they are the majority.", "By our own rule, a cell is partly crystallised if its cations' strongest Bragg peak is over half a perfect crystal's. Glassy ones have 0.15 to 0.4 of it, and some lie between.", "The hybrid's gaps of these glasses can miss those of real films by about 2 eV either way. Silica's is 9.9 eV against a measured 8.9 (Afanas'ev and Stesmans, 2000)."], "this_stack": {"electron_barrier_ev": 1.851, "hole_barrier_ev": 2.76, "r2scan_gap_at_one_k_point_ev": 1.719}, "mean_of_all_stacks": {"electron_barrier_ev": 1.904, "hole_barrier_ev": 2.707, "percent_with_a_gap": 100.0}, "partly_crystallised": false, "strongest_bragg_peak_of_the_cations": 0.268, "mean_atom_of_the_channel_faces": {"bonds_to_insulator_anions": 2.0, "bonds_to_insulator_cations": 0.0, "bonds_along_the_face": 0.0, "share_with_under_four_bonds": 0.062}, "largest_force_left_ev_angstrom": 0.44, "without_the_dft_melt": {"electron_barrier_ev": 2.264, "hole_barrier_ev": 2.348}, "share_of_face_bonds_that_outlasted_the_dft_melt": 0.27, "share_of_insulator_bonds_that_outlasted_it": 0.15, "oxygen_oxygen_bonds": 0, "structure_from_learned_potential": {"lattice_angstrom": [[11.336, 0.0, 0.0], [0.0, 11.336, 0.0], [0.0, 0.0, 32.144]], "sites_fractional": [["Ga", 0.0496, 0.0265, 0.4481], ["Ga", 0.2572, 0.2453, 0.4444], ["Ga", 0.9869, 0.4969, 0.4345], ["Ga", 0.2738, 0.787, 0.4432], ["Ga", 0.4721, 0.9947, 0.444], ["Ga", 0.7641, 0.2887, 0.4332], ["Ga", 0.5366, 0.5478, 0.451], ["Ga", 0.7492, 0.7553, 0.4525], ["As", 0.1375, 0.38, 0.4002], ["As", 0.3786, 0.1328, 0.3956], ["As", 0.1263, 0.8816, 0.3983], ["As", 0.389, 0.6406, 0.4025], ["As", 0.6145, 0.3947, 0.3974], ["As", 0.8852, 0.1295, 0.3993], ["As", 0.6243, 0.8791, 0.402], ["As", 0.8685, 0.6377, 0.3958], ["Ga", 0.0088, 0.2565, 0.3534], ["Ga", 0.2519, 0.0045, 0.353], ["Ga", 0.9991, 0.7529, 0.3532], ["Ga", 0.26, 0.5076, 0.3553], ["Ga", 0.5027, 0.2557, 0.3525], ["Ga", 0.7502, 0.0, 0.3548], ["Ga", 0.5075, 0.7574, 0.3536], ["Ga", 0.753, 0.5068, 0.3525], ["As", 0.125, 0.125, 0.3086], ["As", 0.375, 0.375, 0.3086], ["As", 0.125, 0.625, 0.3086], ["As", 0.375, 0.875, 0.3086], ["As", 0.625, 0.125, 0.3086], ["As", 0.875, 0.375, 0.3086], ["As", 0.625, 0.625, 0.3086], ["As", 0.875, 0.875, 0.3086], ["Ga", 0.0, 0.0, 0.2645], ["Ga", 0.25, 0.25, 0.2645], ["Ga", 0.0, 0.5, 0.2645], ["Ga", 0.25, 0.75, 0.2645], ["Ga", 0.5, 0.0, 0.2645], ["Ga", 0.75, 0.25, 0.2645], ["Ga", 0.5, 0.5, 0.2645], ["Ga", 0.75, 0.75, 0.2645], ["As", 0.125, 0.375, 0.2204], ["As", 0.375, 0.125, 0.2204], ["As", 0.125, 0.875, 0.2204], ["As", 0.375, 0.625, 0.2204], ["As", 0.625, 0.375, 0.2204], ["As", 0.875, 0.125, 0.2204], ["As", 0.625, 0.875, 0.2204], ["As", 0.875, 0.625, 0.2204], ["Ga", 0.0, 0.25, 0.1763], ["Ga", 0.25, 0.0, 0.1763], ["Ga", 0.0, 0.75, 0.1763], ["Ga", 0.25, 0.5, 0.1763], ["Ga", 0.5, 0.25, 0.1763], ["Ga", 0.75, 0.0, 0.1763], ["Ga", 0.5, 0.75, 0.1763], ["Ga", 0.75, 0.5, 0.1763], ["As", 0.125, 0.125, 0.1323], ["As", 0.375, 0.375, 0.1323], ["As", 0.125, 0.625, 0.1323], ["As", 0.375, 0.875, 0.1323], ["As", 0.625, 0.125, 0.1323], ["As", 0.875, 0.375, 0.1323], ["As", 0.625, 0.625, 0.1323], ["As", 0.875, 0.875, 0.1323], ["Ga", 0.9996, 0.0022, 0.0866], ["Ga", 0.2554, 0.2389, 0.0884], ["Ga", 0.9955, 0.5066, 0.0892], ["Ga", 0.2464, 0.7503, 0.0887], ["Ga", 0.4986, 0.0029, 0.0858], ["Ga", 0.7533, 0.2448, 0.0872], ["Ga", 0.5033, 0.5003, 0.0887], ["Ga", 0.7511, 0.7442, 0.0884], ["As", 0.1198, 0.3693, 0.0522], ["As", 0.3695, 0.1199, 0.037], ["As", 0.1255, 0.8702, 0.0413], ["As", 0.3695, 0.6228, 0.0447], ["As", 0.6296, 0.3773, 0.045], ["As", 0.8869, 0.134, 0.0388], ["As", 0.6202, 0.8627, 0.0431], ["As", 0.8672, 0.619, 0.0407], ["Ga", 0.0307, 0.346, 0.9845], ["Ga", 0.2673, 0.9599, 0.9914], ["Ga", 0.9775, 0.7613, 0.999], ["Ga", 0.2586, 0.47, 0.0081], ["Ga", 0.4844, 0.2775, 0.0023], ["Ga", 0.7836, 0.9667, 0.0141], ["Ga", 0.478, 0.7498, 0.9989], ["Ga", 0.768, 0.4678, 0.9937], ["O", 0.1289, 0.7155, 0.634], ["Y", 0.1785, 0.649, 0.7477], ["O", 0.6057, 0.8761, 0.8004], ["O", 0.8677, 0.3981, 0.4516], ["O", 0.8842, 0.4014, 0.8197], ["O", 0.78, 0.4811, 0.6927], ["O", 0.6813, 0.8335, 0.8817], ["Y", 0.7565, 0.2374, 0.5742], ["O", 0.3489, 0.5112, 0.7581], ["Y", 0.014, 0.8485, 0.6611], ["O", 0.1703, 0.3029, 0.6471], ["O", 0.6244, 0.6243, 0.6213], ["O", 0.3703, 0.8289, 0.6374], ["O", 0.3507, 0.9095, 0.4693], ["O", 0.5931, 0.5793, 0.7312], ["Y", 0.7826, 0.6621, 0.7208], ["O", 0.0139, 0.7229, 0.8631], ["O", 0.6629, 0.4264, 0.5539], ["O", 0.2317, 0.4267, 0.8775], ["O", 0.8354, 0.614, 0.5633], ["Y", 0.5321, 0.2908, 0.5125], ["O", 0.2646, 0.6675, 0.8912], ["O", 0.8794, 0.8827, 0.6043], ["Al", 0.4598, 0.6171, 0.7534], ["O", 0.1693, 0.1208, 0.4672], ["O", 0.5061, 0.0819, 0.4919], ["Y", 0.1836, 0.8242, 0.8636], ["O", 0.5175, 0.6882, 0.948], ["O", 0.375, 0.3891, 0.9767], ["O", 0.646, 0.798, 0.5632], ["O", 0.9043, 0.7515, 0.4797], ["O", 0.1234, 0.9478, 0.6144], ["O", 0.3364, 0.2605, 0.8034], ["O", 0.2472, 0.7394, 0.8082], ["O", 0.5058, 0.0096, 0.7156], ["Y", 0.4986, 0.8681, 0.9139], ["O", 0.3749, 0.9095, 0.8636], ["Y", 0.2741, 0.3601, 0.7016], ["Al", 0.5589, 0.1906, 0.9113], ["O", 0.4799, 0.6609, 0.8069], ["Y", 0.6635, 0.0191, 0.844], ["O", 0.3685, 0.6549, 0.5568], ["O", 0.2326, 0.1699, 0.719], ["O", 0.4658, 0.286, 0.6975], ["Y", 0.7932, 0.0582, 0.4824], ["Y", 0.1779, 0.1155, 0.6482], ["O", 0.3678, 0.0696, 0.6481], ["O", 0.4108, 0.2157, 0.8923], ["Y", 0.0687, 0.3255, 0.5864], ["O", 0.9028, 0.3398, 0.5486], ["Y", 0.0147, 0.0485, 0.9482], ["O", 0.6621, 0.2532, 0.8743], ["Y", 0.3184, 0.5609, 0.8351], ["O", 0.779, 0.0538, 0.5487], ["Y", 0.2425, 0.7889, 0.5878], ["O", 0.3325, 0.2754, 0.4958], ["Y", 0.7094, 0.8018, 0.6315], ["O", 0.5079, 0.1055, 0.8159], ["Y", 0.2732, 0.5373, 0.5181], ["O", 0.9938, 0.6965, 0.9479], ["Y", 0.6223, 0.3962, 0.7153], ["O", 0.1505, 0.4578, 0.9639], ["O", 0.8754, 0.6764, 0.6528], ["O", 0.0943, 0.217, 0.9595], ["O", 0.9971, 0.43, 0.8889], ["O", 0.9742, 0.6189, 0.7423], ["O", 0.6988, 0.5013, 0.9436], ["Al", 0.4252, 0.9583, 0.6163], ["O", 0.3886, 0.7458, 0.7353], ["Y", 0.9805, 0.4669, 0.6962], ["Y", 0.6546, 0.6976, 0.8316], ["O", 0.4976, 0.4804, 0.8671], ["O", 0.9292, 0.297, 0.7244], ["O", 0.4673, 0.4879, 0.4993], ["Y", 0.8103, 0.4184, 0.8911], ["Y", 0.8336, 0.8026, 0.5417], ["O", 0.7752, 0.0673, 0.7931], ["Y", 0.9905, 0.0275, 0.5711], ["O", 0.8833, 0.8945, 0.9753], ["O", 0.0159, 0.0489, 0.69], ["Y", 0.5182, 0.3129, 0.8299], ["O", 0.0509, 0.7527, 0.5476], ["Y", 0.3421, 0.8951, 0.6998], ["O", 0.5706, 0.2785, 0.9548], ["Y", 0.514, 0.4965, 0.9325], ["Y", 0.1081, 0.572, 0.9105], ["Y", 0.681, 0.9713, 0.7418], ["O", 0.7456, 0.8416, 0.6986], ["O", 0.7103, 0.2408, 0.4864], ["O", 0.5817, 0.0391, 0.9115], ["Y", 0.8756, 0.1829, 0.6745], ["O", 0.9546, 0.0128, 0.8863], ["Y", 0.5855, 0.9836, 0.5468], ["Y", 0.417, 0.1523, 0.7513], ["O", 0.1501, 0.4925, 0.5657], ["Al", 0.0428, 0.6949, 0.4965], ["O", 0.182, 0.97, 0.9431], ["O", 0.561, 0.1826, 0.5671], ["O", 0.195, 0.696, 0.4822], ["Al", 0.044, 0.0858, 0.849], ["O", 0.8823, 0.3783, 0.9675], ["O", 0.1587, 0.1485, 0.5672], ["O", 0.1271, 0.5251, 0.8058], ["Y", 0.7618, 0.4946, 0.623], ["O", 0.1518, 0.8594, 0.7174], ["O", 0.7989, 0.6065, 0.8704], ["Y", 0.0885, 0.3523, 0.8339], ["O", 0.3813, 0.9584, 0.5641], ["O", 0.4016, 0.8808, 0.9755], ["O", 0.7875, 0.6914, 0.7876], ["Y", 0.4118, 0.8492, 0.7973], ["Y", 0.8253, 0.4752, 0.5138], ["O", 0.5806, 0.9743, 0.6202], ["O", 0.1504, 0.1835, 0.8736], ["O", 0.7071, 0.2892, 0.639], ["Y", 0.1221, 0.0371, 0.7525], ["Y", 0.8313, 0.2494, 0.7812], ["O", 0.716, 0.8882, 0.49], ["Y", 0.5635, 0.1472, 0.6576], ["O", 0.3129, 0.9965, 0.7689], ["O", 0.6369, 0.32, 0.7756], ["O", 0.662, 0.628, 0.4786], ["Y", 0.2456, 0.2922, 0.9222], ["O", 0.7129, 0.1315, 0.7034], ["O", 0.0186, 0.5422, 0.4892], ["O", 0.9726, 0.0044, 0.4985], ["O", 0.0084, 0.176, 0.8059], ["Y", 0.8655, 0.77, 0.9019], ["Y", 0.9374, 0.594, 0.813], ["Y", 0.0123, 0.6112, 0.5977], ["O", 0.9563, 0.4431, 0.6285], ["O", 0.9351, 0.1722, 0.6095], ["Y", 0.2921, 0.091, 0.5219], ["Y", 0.3197, 0.1001, 0.8434], ["O", 0.1424, 0.9871, 0.8257], ["Y", 0.5631, 0.6201, 0.5559], ["O", 0.1643, 0.5085, 0.7028]]}, "structure_after_r2scan_melt": {"lattice_angstrom": [[11.336, 0.0, 0.0], [0.0, 11.336, 0.0], [0.0, 0.0, 32.144]], "sites_fractional": [["Ga", 0.0099, 0.0492, 0.4531], ["Ga", 0.2433, 0.2358, 0.4431], ["Ga", 0.9685, 0.4801, 0.4252], ["Ga", 0.2686, 0.7656, 0.4399], ["Ga", 0.4584, 0.997, 0.4486], ["Ga", 0.768, 0.2748, 0.4424], ["Ga", 0.5332, 0.5328, 0.4472], ["Ga", 0.7348, 0.7446, 0.4549], ["As", 0.1324, 0.3767, 0.3967], ["As", 0.3693, 0.126, 0.396], ["As", 0.1142, 0.8855, 0.4044], ["As", 0.3852, 0.6285, 0.3988], ["As", 0.6236, 0.3803, 0.4007], ["As", 0.8754, 0.1313, 0.4004], ["As", 0.6216, 0.8846, 0.4073], ["As", 0.8634, 0.6435, 0.3981], ["Ga", 0.9982, 0.2482, 0.3527], ["Ga", 0.2443, 0.9937, 0.3549], ["Ga", 0.0023, 0.7557, 0.3541], ["Ga", 0.2555, 0.5069, 0.3526], ["Ga", 0.4977, 0.2535, 0.3536], ["Ga", 0.7443, 0.0016, 0.3565], ["Ga", 0.5088, 0.7586, 0.3558], ["Ga", 0.7517, 0.5047, 0.3544], ["As", 0.125, 0.125, 0.3086], ["As", 0.375, 0.375, 0.3086], ["As", 0.125, 0.625, 0.3086], ["As", 0.375, 0.875, 0.3086], ["As", 0.625, 0.125, 0.3086], ["As", 0.875, 0.375, 0.3086], ["As", 0.625, 0.625, 0.3086], ["As", 0.875, 0.875, 0.3086], ["Ga", 0.0, 0.0, 0.2645], ["Ga", 0.25, 0.25, 0.2645], ["Ga", 0.0, 0.5, 0.2645], ["Ga", 0.25, 0.75, 0.2645], ["Ga", 0.5, 0.0, 0.2645], ["Ga", 0.75, 0.25, 0.2645], ["Ga", 0.5, 0.5, 0.2645], ["Ga", 0.75, 0.75, 0.2645], ["As", 0.125, 0.375, 0.2204], ["As", 0.375, 0.125, 0.2204], ["As", 0.125, 0.875, 0.2204], ["As", 0.375, 0.625, 0.2204], ["As", 0.625, 0.375, 0.2204], ["As", 0.875, 0.125, 0.2204], ["As", 0.625, 0.875, 0.2204], ["As", 0.875, 0.625, 0.2204], ["Ga", 0.0, 0.25, 0.1763], ["Ga", 0.25, 0.0, 0.1763], ["Ga", 0.0, 0.75, 0.1763], ["Ga", 0.25, 0.5, 0.1763], ["Ga", 0.5, 0.25, 0.1763], ["Ga", 0.75, 0.0, 0.1763], ["Ga", 0.5, 0.75, 0.1763], ["Ga", 0.75, 0.5, 0.1763], ["As", 0.125, 0.125, 0.1323], ["As", 0.375, 0.375, 0.1323], ["As", 0.125, 0.625, 0.1323], ["As", 0.375, 0.875, 0.1323], ["As", 0.625, 0.125, 0.1323], ["As", 0.875, 0.375, 0.1323], ["As", 0.625, 0.625, 0.1323], ["As", 0.875, 0.875, 0.1323], ["Ga", 0.0007, 0.0011, 0.0837], ["Ga", 0.2563, 0.238, 0.0874], ["Ga", 0.9987, 0.5005, 0.0866], ["Ga", 0.2488, 0.7486, 0.0858], ["Ga", 0.4977, 0.9994, 0.0846], ["Ga", 0.7509, 0.2454, 0.0858], ["Ga", 0.5044, 0.4997, 0.0838], ["Ga", 0.75, 0.7452, 0.0875], ["As", 0.1273, 0.3693, 0.0456], ["As", 0.3656, 0.1148, 0.0359], ["As", 0.12, 0.8643, 0.0395], ["As", 0.375, 0.6251, 0.0383], ["As", 0.6331, 0.3809, 0.0383], ["As", 0.8841, 0.1349, 0.0376], ["As", 0.6214, 0.8694, 0.041], ["As", 0.8646, 0.6154, 0.0401], ["Ga", 0.0436, 0.3635, 0.9761], ["Ga", 0.2509, 0.9624, 0.9883], ["Ga", 0.9715, 0.7521, 0.9964], ["Ga", 0.2679, 0.47, 0.0024], ["Ga", 0.4875, 0.2692, 0.0006], ["Ga", 0.7901, 0.9654, 0.0084], ["Ga", 0.4848, 0.7622, 0.9928], ["Ga", 0.7703, 0.4869, 0.9857], ["O", 0.5211, 0.5164, 0.6256], ["Y", 0.2307, 0.5827, 0.7357], ["O", 0.2146, 0.935, 0.658], ["O", 0.8789, 0.3896, 0.4591], ["O", 0.8282, 0.7531, 0.7583], ["O", 0.5596, 0.7639, 0.7428], ["O", 0.1531, 0.4804, 0.9591], ["Y", 0.9397, 0.805, 0.8092], ["O", 0.5548, 0.5037, 0.7557], ["Y", 0.0695, 0.5695, 0.5822], ["O", 0.2552, 0.7223, 0.6914], ["O", 0.7106, 0.9212, 0.6814], ["O", 0.4633, 0.4822, 0.4967], ["O", 0.4916, 0.0969, 0.4921], ["O", 0.2844, 0.8987, 0.7673], ["Y", 0.737, 0.3402, 0.8434], ["O", 0.0825, 0.6917, 0.8618], ["O", 0.664, 0.4481, 0.5551], ["O", 0.0807, 0.9345, 0.8446], ["O", 0.8179, 0.7729, 0.5008], ["Y", 0.517, 0.2845, 0.5112], ["O", 0.3562, 0.4674, 0.6992], ["O", 0.4105, 0.7816, 0.5649], ["Al", 0.3255, 0.0461, 0.7655], ["O", 0.1261, 0.1547, 0.469], ["O", 0.3523, 0.8857, 0.4703], ["Y", 0.1871, 0.5424, 0.895], ["O", 0.7412, 0.5455, 0.9315], ["O", 0.1947, 0.4598, 0.7919], ["O", 0.6541, 0.9577, 0.5499], ["O", 0.1444, 0.756, 0.5862], ["O", 0.488, 0.771, 0.6578], ["O", 0.0496, 0.5201, 0.7198], ["O", 0.5639, 0.9493, 0.8402], ["O", 0.4294, 0.1345, 0.8929], ["Y", 0.4658, 0.8872, 0.9103], ["O", 0.0478, 0.2487, 0.9347], ["Y", 0.0533, 0.1713, 0.7221], ["Al", 0.5754, 0.1324, 0.9156], ["O", 0.8815, 0.5821, 0.5585], ["Y", 0.5325, 0.1388, 0.8126], ["O", 0.7129, 0.6061, 0.6808], ["O", 0.8202, 0.5278, 0.831], ["O", 0.9681, 0.8309, 0.685], ["Y", 0.7839, 0.0906, 0.5378], ["Y", 0.1444, 0.863, 0.7185], ["O", 0.3354, 0.8668, 0.8623], ["O", 0.3806, 0.3755, 0.9756], ["Y", 0.8335, 0.4141, 0.5276], ["O", 0.8605, 0.1429, 0.7077], ["Y", 0.0127, 0.8765, 0.909], ["O", 0.3281, 0.102, 0.8161], ["Y", 0.2275, 0.2774, 0.8064], ["O", 0.8692, 0.8349, 0.5875], ["Y", 0.2427, 0.1105, 0.6229], ["O", 0.045, 0.0779, 0.6287], ["Y", 0.258, 0.829, 0.5316], ["O", 0.1769, 0.9687, 0.9361], ["Y", 0.2679, 0.4945, 0.5035], ["O", 0.2343, 0.3446, 0.8793], ["Y", 0.3161, 0.7907, 0.63], ["O", 0.0298, 0.4502, 0.8723], ["O", 0.6947, 0.2415, 0.79], ["O", 0.5314, 0.7241, 0.9386], ["O", 0.8317, 0.4767, 0.749], ["O", 0.7459, 0.3315, 0.6483], ["O", 0.569, 0.2455, 0.951], ["Al", 0.0469, 0.457, 0.669], ["O", 0.5153, 0.0069, 0.628], ["Y", 0.747, 0.3001, 0.7223], ["Y", 0.4375, 0.4965, 0.8092], ["O", 0.5603, 0.4005, 0.8634], ["O", 0.0243, 0.2685, 0.7808], ["O", 0.509, 0.2086, 0.5702], ["Y", 0.2077, 0.7805, 0.8202], ["Y", 0.8912, 0.6471, 0.7018], ["O", 0.4169, 0.3082, 0.7911], ["Y", 0.0235, 0.8906, 0.6209], ["O", 0.9023, 0.0307, 0.8963], ["O", 0.4785, 0.0348, 0.7551], ["Y", 0.9646, 0.1019, 0.8236], ["O", 0.2513, 0.1629, 0.7381], ["Y", 0.8442, 0.9509, 0.7268], ["O", 0.879, 0.3736, 0.9695], ["Y", 0.5744, 0.5848, 0.8943], ["Y", 0.4095, 0.342, 0.9074], ["Y", 0.6997, 0.6084, 0.7777], ["O", 0.9391, 0.0476, 0.5033], ["O", 0.7157, 0.249, 0.4966], ["O", 0.3802, 0.5373, 0.8892], ["Y", 0.6855, 0.8845, 0.6121], ["O", 0.6829, 0.1688, 0.878], ["Y", 0.4727, 0.0154, 0.5563], ["Y", 0.4137, 0.2901, 0.7179], ["O", 0.3223, 0.5301, 0.5659], ["Al", 0.8144, 0.7253, 0.5519], ["O", 0.1188, 0.1772, 0.8518], ["O", 0.68, 0.6973, 0.5821], ["O", 0.3043, 0.3065, 0.4892], ["Al", 0.0731, 0.3019, 0.8833], ["O", 0.8309, 0.9694, 0.8071], ["O", 0.0316, 0.3062, 0.6727], ["O", 0.0002, 0.6954, 0.9427], ["Y", 0.731, 0.5131, 0.6201], ["O", 0.0863, 0.731, 0.7689], ["O", 0.9073, 0.2591, 0.8673], ["Y", 0.9939, 0.4606, 0.7867], ["O", 0.2726, 0.996, 0.5682], ["O", 0.3882, 0.8849, 0.9724], ["O", 0.6245, 0.9895, 0.9283], ["Y", 0.5242, 0.6053, 0.691], ["Y", 0.8991, 0.2123, 0.6305], ["O", 0.2123, 0.2697, 0.5855], ["O", 0.3394, 0.6589, 0.7914], ["O", 0.6309, 0.6346, 0.473], ["Y", 0.4754, 0.8156, 0.7988], ["Y", 0.5305, 0.9178, 0.6976], ["O", 0.0839, 0.4405, 0.5285], ["Y", 0.5902, 0.1919, 0.6324], ["O", 0.8467, 0.785, 0.8708], ["O", 0.1652, 0.4961, 0.636], ["O", 0.5823, 0.231, 0.7014], ["Y", 0.8606, 0.1921, 0.9271], ["O", 0.3748, 0.2359, 0.6518], ["O", 0.9156, 0.2667, 0.5632], ["O", 0.2208, 0.6819, 0.486], ["O", 0.7569, 0.0961, 0.6072], ["Y", 0.7385, 0.9532, 0.8692], ["Y", 0.9008, 0.6002, 0.8911], ["Y", 0.3304, 0.4113, 0.6216], ["O", 0.9357, 0.5388, 0.6426], ["O", 0.0264, 0.0012, 0.7528], ["Y", 0.1006, 0.2482, 0.5341], ["Y", 0.2437, 0.0431, 0.8743], ["O", 0.8915, 0.8848, 0.9756], ["Y", 0.5203, 0.5963, 0.5588], ["O", 0.5711, 0.6562, 0.8318]]}, "structure_after_r2scan": {"lattice_angstrom": [[11.336, 0.0, 0.0], [0.0, 11.336, 0.0], [0.0, 0.0, 32.144]], "sites_fractional": [["Ga", 0.0082, 0.0323, 0.4536], ["Ga", 0.2316, 0.2275, 0.445], ["Ga", 0.9689, 0.4786, 0.4248], ["Ga", 0.2724, 0.7678, 0.4425], ["Ga", 0.4634, 0.9968, 0.4511], ["Ga", 0.775, 0.2703, 0.4428], ["Ga", 0.5241, 0.5305, 0.447], ["Ga", 0.7284, 0.734, 0.4591], ["As", 0.1327, 0.3742, 0.397], ["As", 0.3681, 0.1244, 0.3988], ["As", 0.1186, 0.8814, 0.4047], ["As", 0.3821, 0.6287, 0.3988], ["As", 0.6247, 0.3799, 0.4017], ["As", 0.8789, 0.1266, 0.4], ["As", 0.6229, 0.8811, 0.4092], ["As", 0.8605, 0.6405, 0.3992], ["Ga", 0.9996, 0.2487, 0.353], ["Ga", 0.2441, 0.9965, 0.355], ["Ga", 0.0017, 0.7551, 0.3555], ["Ga", 0.2548, 0.5049, 0.3531], ["Ga", 0.4993, 0.2509, 0.3552], ["Ga", 0.7464, 0.9978, 0.3573], ["Ga", 0.5085, 0.7577, 0.3562], ["Ga", 0.7486, 0.5012, 0.3537], ["As", 0.125, 0.125, 0.3086], ["As", 0.375, 0.375, 0.3086], ["As", 0.125, 0.625, 0.3086], ["As", 0.375, 0.875, 0.3086], ["As", 0.625, 0.125, 0.3086], ["As", 0.875, 0.375, 0.3086], ["As", 0.625, 0.625, 0.3086], ["As", 0.875, 0.875, 0.3086], ["Ga", 0.0, 0.0, 0.2645], ["Ga", 0.25, 0.25, 0.2645], ["Ga", 0.0, 0.5, 0.2645], ["Ga", 0.25, 0.75, 0.2645], ["Ga", 0.5, 0.0, 0.2645], ["Ga", 0.75, 0.25, 0.2645], ["Ga", 0.5, 0.5, 0.2645], ["Ga", 0.75, 0.75, 0.2645], ["As", 0.125, 0.375, 0.2204], ["As", 0.375, 0.125, 0.2204], ["As", 0.125, 0.875, 0.2204], ["As", 0.375, 0.625, 0.2204], ["As", 0.625, 0.375, 0.2204], ["As", 0.875, 0.125, 0.2204], ["As", 0.625, 0.875, 0.2204], ["As", 0.875, 0.625, 0.2204], ["Ga", 0.0, 0.25, 0.1763], ["Ga", 0.25, 0.0, 0.1763], ["Ga", 0.0, 0.75, 0.1763], ["Ga", 0.25, 0.5, 0.1763], ["Ga", 0.5, 0.25, 0.1763], ["Ga", 0.75, 0.0, 0.1763], ["Ga", 0.5, 0.75, 0.1763], ["Ga", 0.75, 0.5, 0.1763], ["As", 0.125, 0.125, 0.1323], ["As", 0.375, 0.375, 0.1323], ["As", 0.125, 0.625, 0.1323], ["As", 0.375, 0.875, 0.1323], ["As", 0.625, 0.125, 0.1323], ["As", 0.875, 0.375, 0.1323], ["As", 0.625, 0.625, 0.1323], ["As", 0.875, 0.875, 0.1323], ["Ga", 0.9949, 0.0038, 0.0829], ["Ga", 0.2573, 0.2372, 0.0872], ["Ga", 0.0011, 0.4998, 0.0875], ["Ga", 0.249, 0.7491, 0.0862], ["Ga", 0.5004, 0.0007, 0.0853], ["Ga", 0.7563, 0.2426, 0.0835], ["Ga", 0.5054, 0.5013, 0.0861], ["Ga", 0.7496, 0.7462, 0.0872], ["As", 0.1299, 0.3685, 0.0469], ["As", 0.3725, 0.1173, 0.0365], ["As", 0.1207, 0.8668, 0.0401], ["As", 0.3778, 0.6249, 0.0398], ["As", 0.6396, 0.3852, 0.0404], ["As", 0.8784, 0.128, 0.0326], ["As", 0.6253, 0.8673, 0.0412], ["As", 0.8695, 0.6158, 0.0406], ["Ga", 0.0533, 0.3625, 0.9771], ["Ga", 0.2565, 0.9621, 0.9908], ["Ga", 0.9723, 0.7552, 0.9972], ["Ga", 0.273, 0.4701, 0.0028], ["Ga", 0.4945, 0.2737, 0.003], ["Ga", 0.767, 0.9664, 0.996], ["Ga", 0.4887, 0.762, 0.9956], ["Ga", 0.7805, 0.4821, 0.9864], ["O", 0.5352, 0.5109, 0.6276], ["Y", 0.2515, 0.5791, 0.7382], ["O", 0.2248, 0.9429, 0.6636], ["O", 0.8825, 0.3902, 0.4609], ["O", 0.8516, 0.7454, 0.7595], ["O", 0.5822, 0.7598, 0.7468], ["O", 0.1631, 0.4803, 0.9585], ["Y", 0.9601, 0.7957, 0.8127], ["O", 0.5797, 0.4956, 0.7578], ["Y", 0.0761, 0.5689, 0.5889], ["O", 0.2716, 0.719, 0.693], ["O", 0.7259, 0.9208, 0.6851], ["O", 0.4649, 0.4626, 0.4952], ["O", 0.4987, 0.0964, 0.4945], ["O", 0.2999, 0.8947, 0.7714], ["Y", 0.7553, 0.3391, 0.846], ["O", 0.0973, 0.6836, 0.8644], ["O", 0.669, 0.4333, 0.5532], ["O", 0.0991, 0.9257, 0.8468], ["O", 0.8225, 0.7395, 0.5035], ["Y", 0.5475, 0.2887, 0.5167], ["O", 0.3802, 0.4678, 0.7029], ["O", 0.425, 0.7728, 0.5673], ["Al", 0.345, 0.0406, 0.7717], ["O", 0.1178, 0.1409, 0.472], ["O", 0.3563, 0.8851, 0.4734], ["Y", 0.2081, 0.5386, 0.8953], ["O", 0.7532, 0.5436, 0.9329], ["O", 0.2187, 0.4562, 0.7945], ["O", 0.6635, 0.9484, 0.5529], ["O", 0.1579, 0.7541, 0.5919], ["O", 0.5076, 0.7705, 0.6614], ["O", 0.0742, 0.5088, 0.7215], ["O", 0.5831, 0.9394, 0.8483], ["O", 0.4479, 0.1035, 0.9035], ["Y", 0.486, 0.8947, 0.9132], ["O", 0.0657, 0.2465, 0.9367], ["Y", 0.0693, 0.1721, 0.7266], ["Al", 0.5951, 0.1289, 0.9214], ["O", 0.8864, 0.5704, 0.5665], ["Y", 0.555, 0.1345, 0.8177], ["O", 0.7307, 0.5994, 0.6828], ["O", 0.84, 0.5245, 0.8333], ["O", 0.9846, 0.8279, 0.6873], ["Y", 0.7988, 0.0808, 0.5398], ["Y", 0.1615, 0.8568, 0.7216], ["O", 0.3536, 0.8585, 0.8666], ["O", 0.3851, 0.375, 0.9761], ["Y", 0.849, 0.4064, 0.5292], ["O", 0.88, 0.1436, 0.7109], ["Y", 0.0278, 0.8684, 0.9136], ["O", 0.3516, 0.0971, 0.8223], ["Y", 0.2487, 0.2719, 0.8096], ["O", 0.881, 0.8222, 0.5909], ["Y", 0.2568, 0.1114, 0.6252], ["O", 0.058, 0.0756, 0.6183], ["Y", 0.2689, 0.8193, 0.5363], ["O", 0.1844, 0.9701, 0.9388], ["Y", 0.269, 0.491, 0.507], ["O", 0.2528, 0.3418, 0.881], ["Y", 0.3363, 0.8022, 0.6334], ["O", 0.0485, 0.4478, 0.8739], ["O", 0.7121, 0.239, 0.7928], ["O", 0.5471, 0.7298, 0.9418], ["O", 0.8518, 0.4733, 0.7496], ["O", 0.7607, 0.3233, 0.6506], ["O", 0.5767, 0.2512, 0.9527], ["Al", 0.0702, 0.4422, 0.6715], ["O", 0.5263, 0.9984, 0.6328], ["Y", 0.7605, 0.2986, 0.7256], ["Y", 0.4622, 0.4931, 0.8117], ["O", 0.5801, 0.4038, 0.8668], ["O", 0.0436, 0.2663, 0.7843], ["O", 0.5313, 0.198, 0.5738], ["Y", 0.2279, 0.7727, 0.8238], ["Y", 0.9102, 0.6339, 0.7035], ["O", 0.4392, 0.3014, 0.7953], ["Y", 0.0368, 0.8877, 0.6228], ["O", 0.9203, 0.0287, 0.8963], ["O", 0.4992, 0.0211, 0.7626], ["Y", 0.9834, 0.0927, 0.8266], ["O", 0.2723, 0.1588, 0.745], ["Y", 0.8624, 0.9435, 0.73], ["O", 0.8919, 0.3752, 0.9664], ["Y", 0.5909, 0.5897, 0.8975], ["Y", 0.4273, 0.3404, 0.9097], ["Y", 0.7199, 0.6088, 0.7792], ["O", 0.9308, 0.011, 0.5015], ["O", 0.7316, 0.2372, 0.4978], ["O", 0.4022, 0.5323, 0.8921], ["Y", 0.6949, 0.8799, 0.6157], ["O", 0.6915, 0.165, 0.8799], ["Y", 0.4877, 0.0119, 0.5578], ["Y", 0.4291, 0.2884, 0.7214], ["O", 0.3416, 0.5246, 0.5667], ["Al", 0.82, 0.7127, 0.5565], ["O", 0.137, 0.1704, 0.8561], ["O", 0.6858, 0.6887, 0.5847], ["O", 0.2724, 0.3027, 0.493], ["Al", 0.0865, 0.2974, 0.8848], ["O", 0.8463, 0.9595, 0.8102], ["O", 0.0581, 0.2898, 0.6733], ["O", 0.016, 0.6949, 0.946], ["Y", 0.7403, 0.5058, 0.6219], ["O", 0.1077, 0.7195, 0.7717], ["O", 0.9233, 0.257, 0.8691], ["Y", 0.0133, 0.4599, 0.7905], ["O", 0.2964, 0.9811, 0.5761], ["O", 0.391, 0.8816, 0.974], ["O", 0.6621, 0.9965, 0.9389], ["Y", 0.5391, 0.6019, 0.6929], ["Y", 0.9121, 0.2026, 0.6315], ["O", 0.2387, 0.2671, 0.5869], ["O", 0.3635, 0.6583, 0.7949], ["O", 0.6068, 0.64, 0.4767], ["Y", 0.4956, 0.8117, 0.8025], ["Y", 0.5502, 0.9144, 0.7025], ["O", 0.0892, 0.4422, 0.5354], ["Y", 0.604, 0.1822, 0.6373], ["O", 0.8683, 0.7781, 0.8742], ["O", 0.1827, 0.4891, 0.6386], ["O", 0.5975, 0.221, 0.7061], ["Y", 0.8808, 0.1876, 0.9305], ["O", 0.3929, 0.236, 0.6562], ["O", 0.9227, 0.2525, 0.5622], ["O", 0.23, 0.6787, 0.4891], ["O", 0.7727, 0.0827, 0.6118], ["Y", 0.7613, 0.9412, 0.873], ["Y", 0.9189, 0.5928, 0.8952], ["Y", 0.3505, 0.4094, 0.6235], ["O", 0.9544, 0.5233, 0.6466], ["O", 0.0422, 0.9971, 0.7564], ["Y", 0.1187, 0.2479, 0.5374], ["Y", 0.2593, 0.0356, 0.8786], ["O", 0.8856, 0.8796, 0.9713], ["Y", 0.529, 0.596, 0.557], ["O", 0.5919, 0.6549, 0.8333]]}, "definitions": "The barrier for holes is the channel's valence edge less the insulator's, and that for electrons is the insulator's conduction edge less the channel's. By our own rule, the glass's valence edge passes over one filled level for every 20 anions, which in oxides usually puts it 0.2 to 0.7 eV under the highest, and with nitrogen can put it further. Its conduction edge passes over up to as many empty levels that are spread over fewer than ten atoms.", "run_times": ["r²SCAN and HSE06 on the channel's crystal in our DFT code (8 atoms): 46 s on 16 vCPUs (Intel Xeon).", "melt, quench and vibrations of the glass with PET-MAD, 6 runs (100 atoms): 1,407 to 1,757 s each on 4 vCPUs (AMD EPYC).", "r²SCAN relaxation of the glass in our DFT code, 6 runs (100 atoms): 154 to 314 s each on 16 vCPUs (AMD EPYC).", "levels of the glass in our DFT code, once with HSE06 and twice with dielectric-dependent PBE0, 6 runs (100 atoms): 286 to 358 s each on 16 vCPUs (AMD EPYC, Intel Xeon).", "melt and quench of the insulator on the channel with PET-MAD, 4 runs (225 atoms): 613 to 1,426 s each on 16 vCPUs (AMD EPYC, Intel Xeon).", "r²SCAN dynamics of the stack in our DFT code, 156 runs (225 atoms): 785 to 3,189 s each on 16 vCPUs (AMD EPYC, Intel Xeon).", "r²SCAN relaxation of the stack in our DFT code, 8 runs (225 atoms): 186 to 390 s each on 16 vCPUs (AMD EPYC, Intel Xeon)."]}